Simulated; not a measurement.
{"compound": "Ga(C13H25N2)(Me)2", "formula": "C15H31GaN2", "g_per_mol": 309.1, "ligands_with_charges_guessed_from_their_bond_lengths": {"C13H25N2": "CC(=CC(C)=NC(C)(C)C)[N-]C(C)(C)C, bound by 2 N in the start", "Me": "[CH3-], bound by 1 C in the start"}, "crystal": "This packing is hypothetical. The start is the measured structure of Al(C13H25N2)(Me)2 (at 298 K, Li et al., 2013, doi:10.1039/c3dt50372k; COD 7022948), with its Al replaced by Ga. A real crystal of the compound, if there is one, may pack or join in another way, which would probably make it less volatile. As it's used here, it's in Fdd2 and is made of molecules, with 2 C15H31GaN2 in a primitive cell.", "method": "Plane-wave PAW DFT in VASP 6.6.1, at 520 eV, without spin–orbit coupling. rev-vdW-DF2 relaxed the crystal, with its cell and in its starting symmetry unless a mode at Γ proved clearly unstable, and the free molecule. r²SCAN-D4, r²SCAN+rVV10 and, in all but the dearest crystals, PBE0-D4 are single points on those structures. The compound is taken to stay this crystal and to evaporate whole: melting, other crystal forms, the loss of a ligand and decomposition weren't calculated, so a value doesn't show that it can be sublimed. Each molecule is in a cube that keeps it over 9 Å from its images, with a dipole correction. The crystal's k-mesh is 2×2×2 for its energies, in a primitive cell of 8.0×9.7×12.3 Å. PBE0's exact exchange is cut off at 7 Å in both phases. No larger or smaller molecule was tried in the vapour. Its vibrations weren't calculated, so it has no vapour pressure, and the crystal's stability is untested.", "known_errors": ["In a check against measurements, rev-vdW-DF2 met our marks for enthalpies and temperatures, but missed our mark for changes between like compounds. They're mostly halides, carbonyls, cyclopentadienyls and β-diketonates, with no amide or alkoxide. Some vibrations, single points and gases' shapes were redone after its first scores.", "On 69 measured crystals the enthalpy's mean error was 13% in rev-vdW-DF2, 13% in r²SCAN-D4, 19% in r²SCAN+rVV10 and 11% in PBE0-D4, with biases of +8%, +3%, +17% and +3%. Part of that is the measurements', as two of one compound differ by 13% on average, in the 39 that have several. In rev-vdW-DF2 the change between 92 like pairs was off by 14 kJ/mol (81% of its mean size), with the right sign in 40 of the 53 changes of 10 kJ/mol or more.", "On 29, the kelvins at which a measured pressure is reached were off by 8%, 12%, 8% and 12%, in that order of methods, and the pressures by a mean 1.0, 1.6, 1.0 and 1.7 powers of ten. For the 16 metal-organics, hypothetical packings included, log10 of the calculated pressure over the measured one averaged +1.2, +1.9, +0.1 and +2.4, and 9 M(acac)3's entropies of sublimation were 12 to 20% too high, which r²SCAN+rVV10's high enthalpies offset.", "Hypothetical packings were off by 24% in 25 enthalpies and 15% in 6 temperatures, in rev-vdW-DF2. The worst temperature, ZrBr4's, was off by -44%.", "A second DFT program, our DFT code, repeated 44 early crystals' static energies on the same structures. It differed by a mean 1.5% in r²SCAN+rVV10, but was always lower in rev-vdW-DF2: by 4 to 7% for compounds with carbon, and by up to 18% for halides.", "In small crystals, 680 eV (six tested) or finer grids (five) moved the static energies by 0.6% at most. Another 3 Å on the least vacuum and the mesh's least repeat (eleven) moved them by up to 0.3%, or 2% in SbI3. A larger cell for the vibrations moved six crystals' entropies by up to 1.6%, and their lowest optical modes by up to 7%, but in 39 whose first cell had forces of over 0.04 eV/Å it moved the entropy by up to 6%, and in 17 of those a low mode by 10 to 58%. ", "For a random 30 early molecules of over 35 atoms, a longer search of the gas's shapes, from another seed, gained at most 0.6 kJ/mol (0.3% of the static energy). "], "spin": {"net_unpaired_electrons": "0", "about": "No other spin of the crystal's own molecule was calculated."}, "sublimation": [{"change": "Ga(C13H25N2)(Me)2, crystal → Ga(C13H25N2)(Me)2, gas", "static_energy_kJ_per_mol": {"rev-vdW-DF2": 115.0, "r²SCAN-D4": 103.3, "r²SCAN+rVV10": 116.3, "PBE0-D4": 98.4, "range": "17.9 kJ/mol, 17% of their mean size"}, "enthalpy_at_298_K_kJ_per_mol_guessed_as_2RT_less": {"rev-vdW-DF2": 110.0, "r²SCAN-D4": 98.4, "r²SCAN+rVV10": 111.3, "PBE0-D4": 93.5, "range": "17.8 kJ/mol, 17% of their mean size"}}], "parts_of_the_first_static_energy_kJ_per_mol": {"parting_the_rigid_molecules_in_rev-vdW-DF2": 117.1, "their_relaxing_in_the_gas_in_rev-vdW-DF2": -2.1, "the_D4_term_of_r²SCAN-D4": 70.0, "the_D4_term_of_PBE0-D4": 109.8}, "in_rev-vdW-DF2": {"mean_bonds_Å": {"relaxed_crystal": {"Ga–N": 2.02, "Ga–C": 2.003}, "gas": {"Ga–N": 2.025, "Ga–C": 1.998}}, "crystal": {"density_g_per_cm3": 1.239, "short_contacts_between_molecules_Å": {"C···H": 2.75, "H···H": 2.24, "C···C": 3.55}, "space_group": "Fdd2", "hall_symbol": "F 2 -2d", "cell_Å_and_degrees": [17.693, 23.301, 8.037, 90.0, 90.0, 90.0], "fractional_sites": "Ga 0.5000 0.5000 0.8205; N 0.0749 0.9657 0.9819; C 0.5000 0.5000 0.2143; C 0.0599 0.9682 0.1445; C 0.1073 0.9383 0.2762; C 0.2167 0.9480 0.9993; C 0.1524 0.9519 0.7298; C 0.1261 0.8684 0.9118; C 0.1413 0.9334 0.9118; C 0.4516 0.9349 0.1971; H 0.5000 0.5000 0.3501; H 0.0719 0.9304 0.3861; H 0.1548 0.9657 0.3160; H 0.1306 0.8971 0.2364; H 0.2199 0.9944 0.0243; H 0.2637 0.9367 0.9156; H 0.2260 0.9248 0.1163; H 0.1685 0.9974 0.7212; H 0.1015 0.9448 0.6541; H 0.1980 0.9259 0.6747; H 0.0745 0.8587 0.8401; H 0.1190 0.8507 0.0377; H 0.1737 0.8455 0.8536; H 0.4024 0.9185 0.2664; H 0.4907 0.8987 0.1777; H 0.4317 0.9492 0.0736"}, "gas": {"Ga(C13H25N2)(Me)2": {"search": "The learned potential OrbMol-v2 relaxed 32 shaken starts, with any groups turned, and no other isomer tried. DFT relaxed the shape that it has in the crystal's start, and the potential's lowest. The second ended lower, by 1.3 kJ/mol.", "ligand_atoms_at_bonding_distance": "Ga has 2 C and 2 N", "dipole_D": 1.94, "structure_Å": "Ga 0.643 -0.624 0.187; N -1.207 -0.395 0.977; N 0.676 0.912 -1.132; C -1.575 1.530 -0.458; C -1.983 0.583 0.508; C -0.385 1.717 -1.196; C -3.403 0.832 0.996; C -0.464 2.924 -2.121; C -2.295 -0.762 3.250; C -0.454 -2.197 2.501; C -2.633 -2.412 1.333; C 1.694 1.345 -3.425; C 2.729 2.318 -1.305; C 2.828 -0.109 -1.810; C -1.671 -1.402 1.989; C 1.936 1.144 -1.912; C 0.613 -2.318 -0.872; C 1.961 -0.183 1.621; H -2.340 2.273 -0.681; H -3.970 -0.084 1.182; H -3.948 1.420 0.248; H -3.390 1.415 1.930; H -0.754 2.611 -3.136; H 0.475 3.479 -2.199; H -1.234 3.614 -1.755; H -2.274 -1.497 4.070; H -3.336 -0.449 3.125; H -1.700 0.110 3.567; H 0.108 -2.676 1.688; H -0.812 -2.996 3.167; H 0.229 -1.557 3.075; H -3.529 -1.937 0.912; H -2.961 -3.155 2.077; H -2.123 -2.945 0.517; H 0.941 0.627 -3.788; H 2.633 1.148 -3.965; H 1.373 2.356 -3.696; H 2.998 2.095 -0.262; H 2.166 3.260 -1.308; H 3.659 2.477 -1.874; H 2.370 -0.968 -2.319; H 3.046 -0.388 -0.770; H 3.789 0.103 -2.301; H 0.346 -2.098 -1.918; H -0.129 -3.035 -0.491; H 1.594 -2.818 -0.869; H 1.454 0.349 2.442; H 2.768 0.471 1.259; H 2.428 -1.089 2.039"}}}, "run_times": ["r²SCAN single point on a molecule, to choose its spin, in VASP (49 atoms): 58 s on 16 vCPUs (AMD EPYC).", "rev-vdW-DF2 relaxation of a crystal and its cell in VASP (98 atoms): 5,112 s on 16 vCPUs (AMD EPYC).", "single points on a crystal, up to r²SCAN+rVV10, in VASP (98 atoms): 1,248 s on 16 vCPUs (Intel Xeon).", "single points in VASP, with no result as it passed its time limit: 54,004 s on 16 vCPUs (Intel Xeon).", "single points on a crystal, up to PBE0, in VASP (98 atoms): 27,188 s on 32 vCPUs (AMD EPYC).", "rev-vdW-DF2 single point on a molecule in its crystal's shape, in VASP (49 atoms): 141 s on 16 vCPUs (AMD EPYC).", "a search of a molecule's shapes, with the learned potential OrbMol-v2 (49 atoms): 88 s on 8 vCPUs (Intel Xeon).", "rev-vdW-DF2 relaxation of a molecule in VASP, 2 runs (49 atoms): 561 to 1,796 s each on 16 vCPUs (AMD EPYC).", "single points on a molecule, up to r²SCAN+rVV10, in VASP (49 atoms): 420 s on 16 vCPUs (AMD EPYC).", "single points on a molecule, up to PBE0, in VASP (49 atoms): 1,096 s on 16 vCPUs (Intel Xeon)."]}